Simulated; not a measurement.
{"formula": "Ti3Se4", "space_group": "P6_3/m", "property": "phonon-limited electrical resistivity", "method": {"name": "An attempt at harmonic phonons and their coupling to the electrons by linear response in r²SCAN, without spin–orbit coupling, and then at the Boltzmann equation, whose result our own script scales to the converged plasma energy", "program": "dft", "known_error": "In our tests it gave 0.35 to 1.6 times the measured resistivities of 37 compounds, and typically 0.85 times."}, "notes": ["The remaining notes are on the crystal's structure and ground state.", "Without a U, r²SCAN can turn an insulating sulfide or selenide with moments into a metal, as r²SCAN did GaV₄S₈ in our tests, though most such metals had no gap in HSE06 either."], "caution": "Some of these results are doubtful; see the notes after them.", "values": {"resistivity_300K_microohm_cm": null}, "structure": {"cell": {"a": 9.889, "c": 3.606}, "sites": [["Ti", "6h", 0.4881, 0.1279, 0.25], ["Se", "2c", "1/3", "2/3", 0.25], ["Se", "6h", 0.3506, 0.3018, 0.25]], "relaxed_in": "r²SCAN", "starting_structure": "a calculated one from the Materials Project"}, "ground_state": {"method": "r²SCAN", "program": "dft", "energy_above_hull_meV_per_atom": 0, "magnetic_order": "ferrimagnetic", "kind_of_order_is_decided_in_this_method": false}, "notes_on_the_results": {"notes": ["No value is given. The ground state has moments, which a run in PBEsol didn't keep, and this calculation is of the crystal without them.", "The run's numbers follow all the same. They may be far off.", "The DFT code relaxed the crystal again in r²SCAN, where its volume is 0.6% smaller. Linear response gave its harmonic phonons and their coupling to the electrons, on a mesh that stands for a supercell 14 Å wide. The electrons' smearing of 0.4 eV, with which the phonons were calculated, can hide a weak charge-density wave. For the sums over the Fermi surface, the phonons and their coupling were interpolated onto a much denser mesh.", "By the Boltzmann equation, phonons give a perfect crystal 80.1 μΩ cm at 300 K, as the inverse of its mean conductivity. It is 72.9 in the plane of a and b, and 99.8 along c.", "Carriers, in r²SCAN: a plasma energy of 1.67 eV, 0.30 states per eV per atom at the Fermi level, and a root mean square speed of 0.28 × 10⁶ m/s. The plasma energy is a root mean square over directions. It is 1.74 in the plane of a and b, and 1.53 along c. The density of states is averaged over much less than 0.1 eV, and a mean over that range differs from it.", "Scattering: λ = 0.21, and λ_tr = 0.22 with each collision counted by how much it turns the current. Half of λ_tr comes from phonons under 19.2 meV. The lifetime, by Drude's formula, is 21.9 fs.", "In μΩ cm, the resistivity is 1207 λ_tr over the square of the plasma energy in eV, times 0.93 for how fully 300 K excites the phonons, and times 0.90 for the rest: the current favours the states that scatter least, and the bands change within kT of the Fermi level. With only the temperature and the phonons' excitation changed, as in Ziman's formula, it rises by 0.377% per K at 300 K, and falls to 10 μΩ cm at 77 K, where that formula errs high. Half of the resistivity at 77 K comes from phonons under 15.8 meV.", "The mean free path, weighted by the current, is 6.62 nm. A square wire 8 nm wide along a, the best of three directions at right angles, would have 116 μΩ cm, if its walls scatter every electron diffusely. Wires in other directions may differ: in our two tests on cubic metals, they gave up to 7% more in NiAl, and about twice as much in ReO₃.", "By Drude's formula, the resistivity is scaled from the plasma energy on the Fermi surface's mesh to the converged one. The mean free path isn't scaled, and its change with the mesh isn't given. With an eighth of the points on the mesh for the Fermi surface, the resistivity comes out 4% higher, and changes by up to 12% along single directions, and the wire's differs by 3%. That is usually mostly the coarser mesh's own error, and no error bar. The full mesh's density of states is within 3% of the converged one. There were 2 runs, in which the phonons' mesh, the k-points and the Fermi surface's mesh stood for supercells of the following widths. At 14, 29 and 86 Å, the Fermi surface wasn't well resolved, and λ was 0.20. The run at 14, 29 and 115 Å gave this result. The phonons' own mesh wasn't refined.", "The remaining notes are on the crystal's structure and ground state.", "Only some starts reach its moments, and DFT often gives such a metal moments that the real one lacks, so this one's may not be real.", "In its magnetic order, a distortion strains the crystal by up to 0.3% and shifts atoms by up to 0.02 Å, which is averaged out in the structure that is given."]}, "run_times": {"this_property": ["r²SCAN single point (14 atoms, 63 k-points): 20 s on 4 vCPUs (AMD EPYC).", "r²SCAN single point (14 atoms, 350 k-points): 9 s on 16 vCPUs (AMD EPYC).", "r²SCAN relaxation (14 atoms, 160 k-points, 6 steps): 18 s on 16 vCPUs (AMD EPYC).", "r²SCAN DFPT electron–phonon coupling with its ground state, Boltzmann resistivity and Eliashberg equations, 2 runs (14 atoms, 128 k-points, 16-point q-mesh): 10 h (3,456-point fine k- and q-mesh) and 12 h (8,192-point fine k- and q-mesh) on 60 vCPUs (Intel Xeon).", "Together these used 1335 vCPU-hours."]}}